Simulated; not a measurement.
{"formula": "Ca3Ru2Ga9", "space_group": "Immm", "property": "optical response and colour of a metal", "method": {"name": "r²SCAN", "program": "dft", "known_error": "In our tests on 21 metals, its reflectance near 633 nm missed the measured one by 4 percentage points in the median, but by 19 to 28 in copper, TiN and AuAl₂, and in an earlier test by 38 in VN."}, "notes": ["The spectrum is that of independent particles, without local fields or spin–orbit coupling. The free electrons' damping isn't calculated, but taken as 0.1 eV. The transitions between bands are smeared by 0.1 eV, and their lifetimes, which would smooth peaks and dips, are left out.", "A reflectance is a flat surface's at normal incidence, and the colour is that of its mirror reflection in daylight. They and ε are means over polarisations. The film is free-standing and has that mean ε, and the sunlight is AM1.5G. The sphere is far smaller than the wavelength, and a value for a range is a mean over photon energy.", "The lowest plasmon is taken as the first energy at which ε₁ rises through zero with an ε₂ under 2, or under 5 if that zero is sharp. The strongest peak of energy loss can lie far higher. Over 8 eV ε₁ often grazes zero, so the plasmon can be many eV wide, and another zero could have counted. Its energy hasn't been tested against measurement."], "structure": {"cell": {"a": 4.218, "b": 9.503, "c": 12.629}, "sites": [["Ca", "2a", 0, 0, 0], ["Ca", "4i", 0, 0, 0.2993], ["Ru", "4h", 0, 0.179, 0.5], ["Ga", "2d", 0.5, 0, 0.5], ["Ga", "8l", 0, 0.284, 0.128], ["Ga", "8l", 0, 0.3584, 0.3437]], "relaxed_in": "r²SCAN", "starting_structure": "a calculated one from the Alexandria database"}, "values": {"unscreened_plasma_energy_of_free_electrons_eV": 3.27, "least_unscreened_plasma_energy_over_polarisations_eV": 2.53, "polarisation_of_plasmon_and_onset": "along a", "lowest_plasmon_eV": 14.47, "interband_onset_eV": null, "reflectance_percent": {"450 nm": 51, "550 nm": 51, "633 nm": 52, "650 nm": 51}, "permittivity_at_633_nm": {"ε1": 3.0, "ε2": 20}, "interband_ε2": {"0.5 eV": 61, "0.75 eV": 48, "1 eV": 34, "1.25 eV": 26, "1.5 eV": 17, "2 eV": 20, "3 eV": 15, "5 eV": 9.7}, "colour_CIELAB": {"L*": 77, "a*": 2, "b*": 0, "C*": 2}, "sunlight_absorbed_by_an_opaque_piece_percent": 43, "daylight_through_a_10_nm_film_percent": 24, "width_of_hyperbolic_range_eV": 0.0, "absorption_of_a_small_sphere_in_water_um2_per_um3": {"400 to 700 nm": 14, "700 to 1350 nm": 6.1}, "mean_interband_ε2_from_800_to_2500_nm": 35}, "ground_state": {"method": "r²SCAN", "program": "dft", "energy_above_hull_meV_per_atom": 72, "magnetic_order": "none"}, "notes_on_the_results": {"notes": ["The free electrons' plasma energy is 3.27 eV (4.1 along a, 2.9 along b and 2.5 along c). The plasmon is given for light polarised along a, where the crystal conducts best. That polarisation's ε₁ first rises through zero at 1.75 eV, but with an ε₂ of 14 that is too damped to count as a plasmon. The lowest zero that is sharp, or has little loss, is the plasmon at 14.47 eV.", "For light polarised along a, the ε₂ of the transitions between bands is already over 1 at 0.3 eV, the lowest energy that is looked at, so no onset is given. A clear window, in which it stays under 1 just above the plasmon, is looked for only where the plasmon lies under 5 eV.", "At 633 nm, depending on the polarisation, it reflects 50% along a, 50% along b and 55% along c, a contrast of 5 points.", "The absorption of a small sphere of it in water has no strong, clear peak between 0.5 and 5 eV, but rises to 55 μm² per μm³ by 5 eV. The sphere's plasmon needs ε₁ near −3.5 and a small ε₂.", "From 2.04 eV to 3.07 eV, ε₁ is negative for one polarisation and positive for another, and that is the widest of several such stretches. But to count as hyperbolic it has to be larger in size than ε₂ in both, and no such range is 0.05 eV wide. Within that stretch it comes nearest at 2.74 eV, where ε is −2.0 + 16i along a, 0.66 + 17i along b and 2.4 + 18i along c."]}, "run_times": {"this_property": ["r²SCAN single point with independent-particle optics (14 atoms, 288 k-points, 144-point k-mesh for the optics, 191 bands, k·p interpolation between the k-points): 3.2 min on 4 vCPUs (Intel Xeon)."]}}